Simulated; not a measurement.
{"formula": "Fr2WBr6", "space_group": "Fm-3m", "property": "magnetic ground state among collinear orders", "method": {"name": "r²SCAN+U+rVV10 (U = 3 eV on W)", "program": "dft", "known_error": "On oxides and halides with a U in our tests, it told rightly whether a magnet has a net moment or is an antiferromagnet in 158 of 184, missed measured ordered moments by 0.3 μB on average, and gave an order to 10 of 11 that really have none."}, "notes": ["The moments are spins alone, and a site's is that within a sphere whose radius is about 0.4 of its atom's shortest bond. That holds only a third to three quarters of a 4d or 5d ion's spin.", "The values with spin–orbit coupling rest on a further run, with no atom moved and the spins started along c. All the others leave it out.", "Nearly all the compounds of Fr from which the hull is built are copies of like elements' compounds, so a missing competing phase is likelier than usual.", "The magnetic orders were compared without spin–orbit coupling, which is strong on W, and can change which is lowest."], "caution": "Some of these results are doubtful; see the notes after them.", "values": {"magnetic_order": "antiferromagnetic", "kind_of_order_is_decided_in_this_method": true, "net_moment_μB_per_formula_unit": 0.0, "site_moments_μB": {"W": [1.41, -1.41]}, "with_spin_orbit": {"sizes_of_spin_moments_μB": {"W": 1.38}}, "without_it_on_the_same_k_points": {"sizes_of_spin_moments_μB": {"W": 1.41}}, "list_of_orders": [{"order": "the ground state's order (spins opposed in half of the W–W pairs at 7.64 Å)", "energy_meV_per_magnetic_atom": -0.7}, {"order": "spins opposed in 2/3 of the W–W pairs at 7.64 Å", "energy_meV_per_magnetic_atom": -0.4}, {"order": "parallel spins", "energy_meV_per_magnetic_atom": 0}, {"order": "no moments", "energy_meV_per_magnetic_atom": 1822}]}, "structure": {"cell": {"a": 10.802}, "sites": [["Fr", "8c", 0.25, 0.25, 0.25], ["W", "4a", 0, 0, 0], ["Br", "24e", 0.2372, 0, 0]], "relaxed_in": "r²SCAN+U+rVV10 (U = 3 eV on W)", "starting_structure": "a guess, made by putting other elements into another crystal's structure, with its cell estimated from like compounds, by learned potentials and a fit to DFT's volumes"}, "ground_state": {"method": "r²SCAN+U+rVV10", "program": "dft", "energy_above_hull_meV_per_atom": 0}, "notes_on_the_results": {"notes": ["By their coarse meshes of k-points, the list's energies can be several meV off.", "Spins are opposed in half of the W–W pairs at 7.64 Å and in all at 10.80 Å. The spins form alternating (111) layers, 6.2 Å apart. With its spins parallel, the net moment is 2.00 μB per formula unit, which counts the spin outside the spheres too. The spins lie 7.6 Å or more apart and hardly couple, so they would be paramagnetic at all but the lowest temperatures.", "This is the lowest state found from four collinear starts. The list's distances and energies, per W, are from rougher runs with fewer k-points, on the structure relaxed from parallel spins. With the full k-points, and relaxed only where that promised a gain, this state lies 0.7 meV per W below parallel spins. Relaxing this order promised next to no gain, so its structure is the one to which the parallel start relaxed. In the list, the state at +1822 is a metal.", "The electrons with a U may settle in several states, and this is the lowest that a search found in this cell. The orbitals with a U have less symmetry than the starting structure, and the atoms were free to follow. A run that starts from free atoms' orbitals, with high parallel spins, ends instead in a metal. That lies 44 meV per atom above the lowest state that a search of the orbitals finds, with both on a starting guess that a learned potential had relaxed and DFT hadn't.", "The gap in r²SCAN+U+rVV10 may be too narrow, but a U on Mo or W can also open a gap in a crystal that is really a metal."]}}